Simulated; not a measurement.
{"formula": "CsKGa2H8", "space_group": "R-3", "property": "orbital make-up of the electronic states", "method": {"name": "r²SCAN, with Löwdin's projections of the states", "program": "our DFT code", "known_error": "In our tests on 61 crystals, our DFT code and VASP agreed within 0.05 eV on a centre and 1 point on a share nine times in ten, but another choice of orbitals often changes a share by 10 to 60% of itself, and typically moves a centre by 0.1 eV, or by 0.3 for an early metal's d and 0.7 for a metal's p."}, "notes": ["Our DFT code projects the states on free atoms' orbitals, made orthogonal by Löwdin's method, and our own script averages over energy, so counts and shares are approximate.", "A shell's centre is the mean energy of the middle 80% of its filled states, over all its element's atoms, and its marks are the means around their 10% and 90% points. Its count includes its share of the bonds, so a formally empty shell has one too.", "The shares of the highest filled and the lowest empty state are means over any states that are degenerate with them. Those within 0.3 eV can differ, since a flatter band nearby can outweigh that state.", "The rest of the states lies in shells that aren't named, such as most elements' outer s, or in no orbital, as between the atoms. At the lowest empty state it is so large that the named shells are a poor description. Most metals' empty p shells aren't projected on, so their neighbours' counts and shares take in part of that weight.", "The empty d shell of Cs isn't projected on, so the other atoms' shares take in part of that weight.", "These states are calculated without spin–orbit coupling, which would split Cs 5p.", "The remaining notes are on the crystal's structure and ground state.", "The gap in r²SCAN is typically 20 to 30% too narrow, by our tests."], "structure": {"cell": {"a": 5.467, "c": 25.58}, "sites": [["Cs", "3a", 0, 0, 0], ["K", "3b", 0, 0, 0.5], ["Ga", "6c", 0, 0, 0.2475], ["H", "6c", 0, 0, 0.3097], ["H", "18f", 0.0333, 0.428, 0.4389]], "relaxed_in": "r²SCAN", "starting_structure": "a calculated one from the Alexandria database"}, "values": {"filled_shells": {"Cs 5p": {"electrons_per_atom": 6.0, "centre_eV": -6.27, "lower_mark_eV": -6.5, "upper_mark_eV": -5.4}, "K 3p": {"electrons_per_atom": 6.0, "centre_eV": -11.75, "lower_mark_eV": -11.8, "upper_mark_eV": -11.7}, "Ga 4s": {"electrons_per_atom": 0.9, "centre_eV": -5.0, "lower_mark_eV": -6.0, "upper_mark_eV": -4.8}, "Ga 4p": {"electrons_per_atom": 2.2, "centre_eV": -0.51, "lower_mark_eV": -1.3, "upper_mark_eV": -0.2}, "H 1s": {"electrons_per_atom": 1.2, "centre_eV": -1.25, "lower_mark_eV": -5.3, "upper_mark_eV": -0.2}}, "shares_within_0.3_eV_of_the_valence_band_top_percent": {"H 1s": 64, "Ga 4p": 33, "the rest": 3}, "shares_within_0.3_eV_of_the_conduction_band_bottom_percent": {"Ga 4p": 41, "H 1s": 19, "Ga 4s": 1, "the rest": 39}, "shares_of_the_highest_filled_state_percent": {"H 1s": 64, "Ga 4p": 33, "the rest": 2}, "shares_of_the_lowest_empty_state_percent": {"Ga 4p": 42, "H 1s": 18, "the rest": 40}}, "ground_state": {"method": "r²SCAN", "program": "our DFT code", "energy_above_hull_meV_per_atom": 14, "magnetic_order": "none"}, "notes_on_the_results": {"notes": ["Energies are from the valence-band top, and states are counted down to −12 eV, or −17 for Cs 5p, K 3p, Ga 4s and Ga 4p. A shell may have gaps between its marks, so its centre is a mean and needn't be a level. Weight in a distant band can pull a mark far out, and the centre too.", "The highest energy at which Cs 5p holds most of the states is −6.13 eV, and the next band begins 0.65 eV above that. The highest energy at which K 3p holds most of the states is −11.73 eV, with no empty range between that and the next filled states."]}, "run_times": {"this_property": ["Our DFT code, r²SCAN single point with density of states (12 atoms, 6×6×6 k-mesh, 12×12×12 k-mesh for the density of states): 22 s on 16 vCPUs (Intel Xeon)."]}}